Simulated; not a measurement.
{"material": "amorphous SiO₂/largely crystalline HfO₂ with an oxide layer of 50% Ge and 50% Ra", "family": "dipole layers between amorphous silica and largely crystalline hafnia", "design": {"dopant": "Ra", "codopant": "Ge", "share": 50}, "added_cations_1e14_per_cm2": {"Ge": 3.63, "Ra": 3.63}, "method": "Learned potentials made this structure. NEP89 quenched the two films, and PET-MAD relaxed them, and then, with every mass set to 25 u, melted the middle of the stack at 5000 K, held it at 3200 K for 4.5 ps, cooled it to 1400 K in 9 ps and then to 100 K, and relaxed it. r²SCAN at 500 eV (PAW, Γ point, dipole correction) then relaxed it for up to 12 steps, towards 0.12 eV/Å. Atoms tagged 0 stayed where the potentials put them, and those tagged 2 moved as one body. The undoped stacks' and crystalline oxides' values were calculated beforehand in the DFT code, with the same PAW files. A threshold shift is the vacuum step of a blank, which is the same stack with a layer of HfO₂, less this stack's.", "check_against_measurements": "This method missed its check: for six elements, differences between mean shifts were 0.32 V off, where 0.25 was allowed and predicting no change gives 0.44. That supports a large change's direction, and not its size. The other quantities are unchecked. No measured shift was compared for Ge. No measured shift was compared for Ra.", "limits": "There is no silicon channel, gate metal or fixed charge, and the layer was put at the interface by hand. The potentials have no explicit long-range electrostatics. PET-MAD's energies favour large dipoles more than r²SCAN's do, so it probably exaggerates differences between layers. The slab's free faces can set its gap. The melt's height is fixed by an assumed volume for each oxide, which the added thickness mostly repeats.", "note": "This is one small glass. Its step scatters from glass to glass by 0.6 to 1.2 V, depending on the layer, so only the mean of many is a prediction. A state's shares are as the DFT code divides it among the atoms, and another division would give other shares.", "zero_of_the_shifts": "The blank only adds HfO₂ to HfO₂, which should shift nothing, yet its vacuum step lies 0.26 ± 0.05 V from that of the stack with no layer, for an unknown cause. So the zero of these shifts is unsure by about that much, and those from the blank were mostly more negative than the measured ones.", "threshold_shift_of_all_cells_V": {"mean": -0.895, "standard_error": 0.082, "cells": 118, "mean_from_the_stack_with_no_layer": -0.644}, "r2SCAN": {"vacuum_step_hafnia_less_silica_eV": -1.305, "slab_gap_eV": 4.221, "highest_filled_state_shares": {"O": 0.95, "Si": 0.0, "Hf": 0.04, "Ge": 0.01, "Ra": 0.01}, "lowest_empty_state_shares": {"O": 0.58, "Si": 0.02, "Hf": 0.18, "Ge": 0.16, "Ra": 0.06}, "threshold_shift_V": -0.472, "largest_force_left_eV_per_angstrom": 0.536, "dopants": {"Ge": {"effective_coordination_number": 4.01, "oxygen_bond_angstrom": 1.775, "share_of_its_oxygens_on_Si": 0.12, "share_of_its_oxygens_on_Hf": 0.88}, "Ra": {"effective_coordination_number": 5.81, "oxygen_bond_angstrom": 2.844, "share_of_its_oxygens_on_Si": 0.35, "share_of_its_oxygens_on_Hf": 0.7}}, "Si_O_Si_bridges": 44, "oxygens_on_one_Si": 8, "O_O_bonds": 0}, "structure_from_the_learned_potentials": {"cell_angstrom": [10.5, 10.5, 30.0], "elements": "O O Si O Si Si Si O O O O Si O O O O O O O Si O Si O Si O Si Si O O Si O Si O O O O O Si O O Si O Si Si O O Si O O O O Si Si O O O Si O Si O O O O O O O O Si O Si Si O O O O O Hf O O Hf Hf Hf O O Hf O O O O O Hf O O Hf Hf Hf Hf O O O O O Hf O Hf O O O Hf O O O O O O O Hf Hf Hf Hf Hf O Hf Hf O O O O O O Hf O O Hf O O O Hf O O Hf O O O Ge O O O Ra O Ge O Ra O O O O Ge Ra O Ra O Ge O", "tags": "10101110010010010110101010010010010000111011101000000100111001110110001011212111111121122221121212111121122121122222111111212111111121111221111111111111111111111111", "positions_angstrom": [[3.251, 0.999, 9.919], [4.858, 1.587, 7.668], [5.243, 7.192, 9.49], [4.294, 5.002, 6.746], [1.128, 10.106, 12.681], [3.14, 10.152, 10.812], [3.375, 3.52, 11.688], [9.667, 4.363, 6.151], [8.791, 8.791, 8.294], [2.12, 8.991, 10.235], [9.619, 6.216, 7.814], [8.195, 3.984, 6.772], [4.8, 6.759, 10.992], [8.882, 0.385, 5.2], [7.023, 5.058, 6.416], [9.787, 4.928, 10.358], [2.601, 3.229, 5.935], [2.695, 10.301, 12.386], [9.808, 2.495, 10.237], [2.325, 1.642, 6.036], [1.551, 6.361, 10.979], [7.65, 1.052, 6.045], [4.579, 9.546, 11.064], [9.894, 7.629, 8.551], [6.311, 0.874, 10.481], [5.708, 5.776, 7.003], [1.197, 8.036, 6.275], [0.7, 8.551, 12.342], [0.794, 8.129, 7.872], [0.125, 5.529, 6.72], [6.298, 8.487, 9.693], [8.999, 10.402, 8.3], [2.305, 1.253, 7.639], [4.673, 3.024, 10.774], [0.942, 1.291, 5.293], [7.701, 0.554, 7.597], [5.988, 5.991, 8.591], [3.509, 1.893, 8.546], [8.04, 0.864, 18.174], [7.362, 3.387, 10.713], [4.969, 6.064, 12.49], [0.524, 9.231, 5.422], [6.145, 2.379, 11.184], [6.149, 9.739, 10.792], [0.321, 8.356, 16.004], [8.339, 3.732, 8.368], [0.706, 4.966, 11.292], [3.242, 3.494, 8.555], [4.696, 9.592, 7.112], [5.389, 7.23, 6.342], [7.774, 2.646, 5.993], [4.857, 0.524, 6.41], [4.173, 8.086, 7.019], [0.106, 5.012, 12.773], [3.883, 7.493, 8.513], [3.593, 0.827, 5.427], [8.771, 3.69, 9.92], [7.03, 9.458, 12.131], [1.104, 7.901, 10.875], [1.544, 5.079, 7.38], [6.196, 0.616, 5.512], [0.474, 0.617, 11.624], [4.319, 6.763, 13.918], [10.142, 7.741, 10.153], [0.556, 6.672, 5.654], [9.054, 0.137, 9.896], [3.888, 4.856, 12.41], [10.387, 0.167, 5.78], [2.803, 8.039, 6.159], [2.924, 4.26, 7.15], [9.563, 1.138, 11.05], [10.269, 0.291, 7.39], [5.024, 2.792, 21.29], [8.565, 0.975, 22.005], [6.127, 4.514, 22.977], [5.334, 0.797, 19.157], [1.852, 6.26, 23.953], [1.999, 2.706, 18.167], [2.297, 6.334, 18.202], [1.732, 2.95, 20.129], [4.27, 6.282, 18.779], [1.908, 1.028, 17.204], [1.882, 3.819, 11.06], [8.513, 8.099, 22.002], [9.538, 1.012, 23.731], [8.123, 6.272, 20.441], [0.348, 4.717, 20.453], [6.126, 1.013, 22.984], [8.324, 2.761, 24.078], [3.182, 8.012, 23.915], [7.015, 6.266, 22.358], [4.586, 6.301, 16.677], [0.644, 8.005, 20.837], [1.853, 9.757, 23.957], [4.104, 8.002, 22.08], [7.016, 2.763, 22.359], [1.819, 9.604, 20.1], [8.322, 6.256, 24.074], [8.536, 4.327, 21.909], [3.02, 4.735, 20.172], [2.349, 9.876, 18.152], [2.595, 1.038, 20.403], [9.539, 4.512, 23.718], [3.14, 1.256, 15.678], [5.898, 2.692, 19.145], [3.178, 1.01, 23.904], [0.101, 2.754, 23.015], [6.29, 10.165, 16.734], [7.016, 9.764, 22.362], [7.412, 2.452, 20.394], [2.624, 6.263, 22.114], [8.321, 9.758, 24.084], [0.1, 6.259, 23.018], [0.1, 9.758, 23.027], [6.125, 8.014, 22.985], [0.813, 4.507, 24.791], [4.053, 4.563, 22.043], [4.038, 0.98, 21.99], [6.433, 9.583, 18.686], [8.954, 1.021, 19.958], [4.434, 2.116, 14.324], [7.624, 9.78, 20.376], [9.538, 8.012, 23.727], [0.71, 6.602, 16.837], [3.18, 4.514, 23.903], [5.123, 6.28, 21.357], [6.184, 2.616, 17.124], [2.644, 9.686, 22.079], [5.424, 4.672, 18.903], [3.145, 7.856, 20.156], [1.516, 6.368, 20.128], [5.058, 9.748, 21.5], [0.812, 1.012, 24.8], [7.337, 0.469, 13.597], [10.347, 6.809, 18.736], [6.491, 5.807, 12.808], [8.691, 9.586, 14.508], [1.852, 2.759, 23.951], [0.811, 8.006, 24.799], [8.06, 8.333, 18.308], [9.181, 8.152, 19.941], [5.342, 7.941, 18.597], [10.303, 9.988, 19.676], [2.63, 2.896, 22.083], [9.07, 4.737, 20.199], [10.445, 2.211, 20.089], [9.873, 5.448, 16.072], [8.516, 4.092, 18.735], [4.111, 9.044, 15.68], [0.058, 0.686, 16.514], [10.163, 9.863, 15.415], [7.951, 1.608, 15.211], [0.356, 3.485, 14.694], [3.14, 2.443, 12.892], [5.446, 0.346, 14.34], [6.089, 2.194, 12.81], [2.084, 5.728, 15.474], [7.149, 1.232, 16.699], [7.468, 5.801, 17.154], [0.856, 10.426, 14.21], [8.583, 7.109, 12.769], [4.413, 3.972, 15.061], [3.818, 5.596, 15.254], [8.641, 1.332, 12.34]]}, "structure_after_r2SCAN": {"cell_angstrom": [10.5, 10.5, 30.0], "elements": "O O Si O Si Si Si O O O O Si O O O O O O O Si O Si O Si O Si Si O O Si O Si O O O O O Si O O Si O Si Si O O Si O O O O Si Si O O O Si O Si O O O O O O O O Si O Si Si O O O O O Hf O O Hf Hf Hf O O Hf O O O O O Hf O O Hf Hf Hf Hf O O O O O Hf O Hf O O O Hf O O O O O O O Hf Hf Hf Hf Hf O Hf Hf O O O O O O Hf O O Hf O O O Hf O O Hf O O O Ge O O O Ra O Ge O Ra O O O O Ge Ra O Ra O Ge O", "tags": "10101110010010010110101010010010010000111011101000000100111001110110001011212111111121122221121212111121122121122222111111212111111121111221111111111111111111111111", "positions_angstrom": [[3.265, 0.937, 9.886], [4.858, 1.587, 7.668], [5.245, 7.202, 9.472], [4.294, 5.002, 6.746], [1.098, 10.17, 12.571], [3.176, 10.122, 10.83], [3.484, 3.452, 11.631], [9.667, 4.363, 6.151], [8.791, 8.791, 8.294], [2.204, 8.904, 10.28], [9.619, 6.216, 7.814], [8.195, 3.984, 6.772], [4.838, 6.792, 10.971], [8.882, 0.385, 5.2], [7.023, 5.058, 6.416], [9.874, 4.894, 10.35], [2.601, 3.229, 5.935], [2.698, 10.269, 12.408], [9.896, 2.476, 10.077], [2.325, 1.642, 6.036], [1.539, 6.332, 11.114], [7.65, 1.052, 6.045], [4.635, 9.586, 11.131], [9.894, 7.629, 8.551], [6.392, 0.853, 10.406], [5.708, 5.776, 7.003], [1.197, 8.036, 6.275], [0.689, 8.588, 12.345], [0.794, 8.129, 7.872], [0.125, 5.529, 6.72], [6.256, 8.523, 9.603], [8.999, 10.402, 8.3], [2.305, 1.253, 7.639], [4.73, 2.93, 10.63], [0.942, 1.291, 5.293], [7.701, 0.554, 7.597], [5.988, 5.991, 8.591], [3.509, 1.893, 8.546], [7.454, 1.134, 17.892], [7.447, 3.374, 10.69], [4.922, 6.127, 12.489], [0.524, 9.231, 5.422], [6.208, 2.36, 11.096], [6.185, 9.734, 10.739], [0.449, 8.51, 15.707], [8.339, 3.732, 8.368], [0.773, 4.869, 11.33], [3.242, 3.494, 8.555], [4.696, 9.592, 7.112], [5.389, 7.23, 6.342], [7.774, 2.646, 5.993], [4.857, 0.524, 6.41], [4.173, 8.086, 7.019], [0.157, 4.751, 12.774], [3.883, 7.493, 8.513], [3.593, 0.827, 5.427], [8.848, 3.689, 9.893], [7.082, 9.437, 12.049], [1.126, 7.868, 10.916], [1.544, 5.079, 7.38], [6.196, 0.616, 5.512], [0.613, 0.57, 11.338], [3.903, 6.77, 13.686], [10.194, 7.72, 10.141], [0.556, 6.672, 5.654], [9.028, 0.133, 9.881], [4.133, 4.754, 12.273], [10.387, 0.167, 5.78], [2.803, 8.039, 6.159], [2.924, 4.26, 7.15], [9.671, 1.152, 10.94], [10.269, 0.291, 7.39], [4.553, 2.794, 21.161], [8.135, 1.006, 21.693], [5.666, 4.529, 22.662], [4.865, 1.017, 18.681], [1.391, 6.276, 23.639], [1.67, 2.842, 17.886], [1.872, 6.286, 17.963], [1.275, 3.0, 19.812], [3.849, 6.257, 18.518], [1.926, 1.061, 17.148], [2.0, 3.807, 11.011], [8.036, 8.098, 21.688], [9.076, 1.027, 23.416], [7.67, 6.282, 20.076], [-0.18, 4.76, 20.044], [5.664, 1.029, 22.669], [7.862, 2.777, 23.763], [2.72, 8.027, 23.6], [6.554, 6.281, 22.044], [4.148, 6.552, 16.453], [0.191, 8.016, 20.579], [1.391, 9.773, 23.642], [3.638, 8.012, 21.755], [6.554, 2.778, 22.044], [1.372, 9.6, 19.81], [7.86, 6.271, 23.759], [8.067, 4.366, 21.586], [2.574, 4.76, 19.911], [2.098, 9.775, 17.956], [2.127, 1.071, 20.019], [9.078, 4.527, 23.404], [3.101, 1.292, 15.58], [5.828, 2.753, 18.421], [2.716, 1.025, 23.59], [-0.361, 2.769, 22.7], [5.944, 9.93, 16.564], [6.554, 9.779, 22.047], [6.949, 2.475, 20.102], [2.16, 6.29, 21.82], [7.859, 9.773, 23.77], [-0.362, 6.274, 22.703], [-0.362, 9.773, 22.712], [5.663, 8.029, 22.671], [0.351, 4.522, 24.476], [3.614, 4.548, 21.755], [3.601, 1.03, 21.677], [5.87, 9.627, 18.546], [8.504, 1.059, 19.638], [4.484, 2.26, 14.432], [7.171, 9.858, 20.109], [9.076, 8.027, 23.412], [0.396, 6.721, 16.537], [2.718, 4.529, 23.588], [4.669, 6.271, 21.043], [5.819, 2.462, 16.357], [2.207, 9.717, 21.769], [4.954, 4.577, 18.435], [2.684, 7.844, 19.883], [1.056, 6.386, 19.841], [4.62, 9.772, 21.086], [0.35, 1.027, 24.486], [7.421, 0.483, 13.393], [9.931, 6.94, 18.399], [6.381, 6.097, 13.088], [8.663, 9.503, 14.398], [1.39, 2.774, 23.637], [0.35, 8.021, 24.484], [7.618, 8.515, 18.071], [8.758, 8.202, 19.64], [4.996, 7.881, 18.553], [9.862, 10.03, 19.396], [2.134, 2.892, 21.771], [8.534, 4.708, 19.837], [9.966, 2.288, 19.717], [9.44, 5.788, 15.695], [7.889, 4.091, 18.365], [3.806, 9.118, 15.103], [0.087, 0.726, 16.417], [10.113, 9.981, 15.254], [8.053, 1.414, 15.111], [-0.197, 3.324, 14.874], [3.307, 2.391, 12.832], [5.631, 0.504, 14.409], [6.195, 2.192, 12.712], [1.707, 5.703, 15.276], [6.769, 0.962, 16.212], [7.036, 6.213, 16.88], [0.641, 10.718, 13.987], [8.742, 6.974, 12.912], [4.167, 4.134, 15.001], [3.432, 5.685, 15.088], [8.836, 1.36, 12.282]]}, "run_times": ["melt and quench of 2 cells with the learned potential PET-MAD, 64 runs (164 atoms): 2,034 to 4,594 s each on 4 vCPUs (AMD EPYC, Intel Xeon).", "r²SCAN relaxation, 128 runs (164 atoms): 271 to 3,019 s each on 16 vCPUs (AMD EPYC, Intel Xeon).", "HSE06 single point, 4 runs (164 atoms): 438 to 837 s each on 16 vCPUs (AMD EPYC, Intel Xeon)."]}